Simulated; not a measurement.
{"formula": "NiGaCr4Se8", "space_group": "F-43m", "property": "surface energy and band edges", "of": {"face": "(1 1 1)", "terminations": ["half a plane of Cr, with Ga at 0.85 Å beneath it as cut", "half a plane of Cr, with Ni at 0.66 Å beneath it as cut"]}, "method": {"name": "r²SCAN on a slab, with HSE06 for the band edges that are marked so", "program": "dft", "known_error": "Magnets with a gap are untested, and on ten faces of other crystals ionisation energies were on average 0.8 eV too low in r²SCAN and 0.4 eV off in HSE06, and up to 1.7 and 1.1 too low."}, "notes": ["The slab was started in the crystal's magnetic order, and no other was tried at the face.", "The band edges given are the crystal's own.", "The surface stress is rough: in our test on one face of a metal, it went from 0.8 to 1.9 N/m with the mesh and the thickness.", "The moments are sizes, for each element's outermost atoms, however deep those lie. Each is within a sphere whose radius is about 0.4 of its atom's shortest bond, so a change in that bond at the face changes the value by that alone.", "The cut leaves half of one plane on each side, and a face that ends in a whole plane can have very different values.", "The cut breaks 6.3 Cr–Se (2.50 to 2.59 Å), 2.1 Ga–Se (2.43 Å) and 2.1 Ni–Se (2.36 Å) bonds per nm², for the two new faces together.", "The slab's two sides differ, so its energy and stress are their means, and any pair of numbers is in the order of the terminations.", "The slab's atoms weren't shaken in DFT, so any distortion that orders the orbitals at the face may have been missed. In our tests with a U on six faces whose ions have a choice of orbitals, shaking lowered two surface energies, by 12 and 23%.", "The slab is bare and stoichiometric. A learned potential (PET-OMat) chose its cut and starting positions, from which r²SCAN relaxed it, with its middle held. A reconstruction may have been missed.", "The remaining notes are on the crystal's structure and ground state.", "r²SCAN's large moments can open a gap in a chalcogenide or pnictide of Fe, Co or Ni that is really a metal, as FeSe is, though a real gap may also be over twice as wide.", "r²SCAN can choose the wrong magnetic order, or give one to a crystal that really has none."], "caution": "Some of these results are doubtful; see the notes after them.", "structure": {"cell": {"a": 10.452}, "sites": [["Ni", "4a", 0, 0, 0], ["Ga", "4c", 0.25, 0.25, 0.25], ["Cr", "16e", 0.6301, 0.6301, 0.6301], ["Se", "16e", 0.3843, 0.3843, 0.3843], ["Se", "16e", 0.8699, 0.8699, 0.8699]], "relaxed_in": "r²SCAN", "starting_structure": "a guess, made by putting other elements into another crystal's structure, and relaxing or resizing it with learned potentials", "slab": {"atoms": 84, "thickness_A": 18.1, "surface_cell": {"a": 7.45, "b": 12.69, "gamma": 90.0}}}, "values": {"mean_surface_energy_J_per_m2": 0.69, "ionisation_energy_eV": [4.97, 5.25], "electron_affinity_eV": [4.62, 4.91], "ionisation_energy_hse06_eV": [5.24, 5.53], "electron_affinity_hse06_eV": [4.39, 4.68], "work_function_eV": [4.87, 5.15], "mean_tensile_surface_stress_averaged_over_directions_N_per_m": -0.1, "outer_atoms_move_out_from_slab_middle_A": [{"Cr": -0.43}, {"Cr": -0.35}], "moment_within_spheres_of_topmost_atoms_μB": [{"Cr": 3.71, "Ni": 0.83}, {"Cr": 3.51, "Ni": 1.15}], "their_moment_within_spheres_in_the_crystal_μB": [{"Cr": 2.89, "Ni": 0.94}, {"Cr": 2.89, "Ni": 0.94}]}, "ground_state": {"method": "r²SCAN", "program": "dft", "energy_above_hull_meV_per_atom": 1, "magnetic_order": "antiferromagnetic"}, "notes_on_the_results": {"notes": ["Those differ slightly, which adds to the error of any difference between the runs, and can by itself fail a check.", "Relaxing forms new Ni–Ga bonds of 2.61 Å.", "It moves Ga atoms by up to 1.9 Å, so the values are of a face that has rearranged, and may no longer end as it was cut.", "The slab has no gap. That may be because its faces have states of their own or charge passes between them, but also because its d or f electrons have filled other orbitals than in the crystal, so all its values are doubtful.", "HSE06 was run on a mesh that is coarse for a slab with no gap, so its band edges are less sure.", "Another cut of this face gives 0.65 J/m², as the mean of its two sides.", "The remaining notes are on the crystal's structure and ground state.", "In its magnetic order, a distortion strains the crystal by up to 1.8% and shifts atoms by up to 0.07 Å, which is averaged out in the structure that is given."]}, "run_times": {"this_property": ["The learned potential PET-OMat, first guess at the structure, which DFT may not use (28 atoms): 8 s on 4 vCPUs (Intel Xeon).", "The learned potential PET-OMat, screening and relaxations of candidate slabs, 5 runs: from 9 s (at most 96 atoms) to 3.4 min (at most 96 atoms, 5 faces) on 16 vCPUs, summing to 10 min.", "r²SCAN single point, 28 runs (spin-polarised): from 39 s (28 atoms, 4×4×4 k-mesh) to 20 min (168 atoms, 6 k-points, cell with vacuum) on 16 vCPUs, summing to 2.6 h.", "r²SCAN single point (28 atoms, 9 k-points, spin-polarised, cell with vacuum): 3.8 min on 4 vCPUs (Intel Xeon).", "r²SCAN single point (168 atoms, 20 k-points, spin-polarised, cell with vacuum): 44 min on 32 vCPUs (Intel Xeon).", "r²SCAN relaxation in a fixed cell, 12 runs (spin-polarised, cell with vacuum): from 31 s (28 atoms, 9 k-points, 6 steps) to 21 min (84 atoms, 15 k-points, 6 steps) on 16 vCPUs, summing to 94 min.", "r²SCAN relaxation in a fixed cell, 2 runs (168 atoms, spin-polarised, cell with vacuum): 22 min (4 k-points, 12 steps) and 28 min (9 k-points, 6 steps) on 32 vCPUs (Intel Xeon).", "HSE06 single point with band energies, 2 runs (28 atoms, 18 k-points, bands at 4 k-points, spin-polarised): 1.8 to 2.3 min each on 32 vCPUs (Intel Xeon).", "PBEsol+U single point, 6 runs (28 atoms, 4 k-points, spin-polarised): 11 to 19 s each on 4 vCPUs (AMD EPYC), summing to 99 s.", "PBEsol+U search for the lowest filling of the orbitals (28 atoms, 4 k-points, spin-polarised, light settings): 80 s on 16 vCPUs (AMD EPYC).", "r²SCAN single point with band energies (28 atoms, 18 k-points, bands at 1 k-point, spin-polarised): 2.7 min on 4 vCPUs (Intel Xeon).", "r²SCAN single point with band energies, 2 runs (spin-polarised): 20 s (28 atoms, 32 k-points, bands at 1 k-point) and 18 min (84 atoms, 40 k-points, bands at 14 k-points, cell with vacuum) on 16 vCPUs (Intel Xeon).", "HSE06 single point, 3 runs (spin-polarised, cell with vacuum): from 3.4 min (28 atoms, 9 k-points) to 51 min (56 atoms, 6 k-points) on 16 vCPUs, summing to 86 min.", "HSE06 single point (56 atoms, 6 k-points, spin-polarised, cell with vacuum): 24 min on 32 vCPUs (Intel Xeon).", "r²SCAN relaxation in a fixed cell (56 atoms, 6 k-points, spin-polarised, cell with vacuum, 7 steps): 94 min on 16 vCPUs (Intel Xeon).", "r²SCAN single point, out of memory (168 atoms, 20 k-points, spin-polarised, cell with vacuum): 45 s on 16 vCPUs (Intel Xeon).", "Together these used 189 vCPU-hours.", "These runs were for 5 cuts of its faces together."]}}